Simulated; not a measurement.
{"formula": "ZrTiCo11", "space_group": "Imm2", "property": "plasma frequency and Fermi velocity", "method": {"name": "r²SCAN", "program": "The DFT code and BoltzTraP2 26.3.1", "known_error": "In our tests on 28 metals, its plasma frequencies missed the measured ones by 13% in the median and were mostly too high, most of all in the magnets Fe and FeSn, at 1.7 and 2.6 times the measured."}, "notes": ["BoltzTraP2 interpolated the bands from 1462 irreducible k-points. The sums over the Fermi surface are at 300 K, without spin–orbit coupling. The plasma frequency is Drude's, unscreened. All electrons are taken to have one mean free path λ, which isn't calculated. Correlations that make electrons heavier are left out.", "These are the figures of the magnetic order that is given, and can change much with that order.", "The remaining notes are on the crystal's structure and ground state.", "r²SCAN puts the magnetic metals Cr, Fe and Co too low in energy beside many of their compounds, so one that has been made can seem unstable, most of all where that element is among its competing phases.", "r²SCAN can give a metal moments that are too large, or that the real one lacks, and can choose the wrong order."], "values": {"plasma_frequency_eV": 2.73, "rms_fermi_velocity_1e5_m_per_s": 2.22, "resistivity_times_mean_free_path_1e-16_ohm_m2": 18.2, "lowest_plasma_frequency_eV": 2.53, "highest_plasma_frequency_eV": 2.93, "resistivity_times_mean_free_path_along_best_axis_1e-16_ohm_m2": 16.8, "resistivity_times_mean_free_path_along_worst_axis_1e-16_ohm_m2": 19.1, "spin_polarisation_of_current_percent": 55}, "structure": {"cell": {"a": 4.61, "b": 8.248, "c": 8.26}, "sites": [["Zr", "2a", 0, 0, 0], ["Ti", "2a", 0, 0, 0.3735], ["Co", "2a", 0, 0, 0.662], ["Co", "2b", 0, 0.5, 0.286], ["Co", "2b", 0, 0.5, 0.7226], ["Co", "4d", 0, 0.2819, 0.5095], ["Co", "4d", 0, 0.3566, 0.0092], ["Co", "8e", 0.2482, 0.2461, 0.7554]], "relaxed_in": "r²SCAN", "starting_structure": "a calculated one, made by putting other elements into a structure from the Materials Project or the Crystallography Open Database and relaxing it with the learned potential PET-OMat"}, "ground_state": {"method": "r²SCAN", "program": "dft", "energy_above_hull_meV_per_atom": 26, "magnetic_order": "ferromagnetic"}, "notes_on_the_results": {"notes": ["The plasma frequency is 2.93 eV along c, 2.72 along a and 2.53 along b, with a root mean square of 2.73.", "The resistivity times λ is 16.8 × 10⁻¹⁶ Ω m² along c, 18.7 along b and 19.1 along a, with a harmonic mean of 18.2.", "The mean plasma frequency is 2.41 eV for the majority spin and 1.30 eV for the minority spin, which add in squares. In these sums the two spins have 0.22 and 0.48 states per eV and atom, with root-mean-square velocities of 3.51 and 1.27 × 10⁵ m/s. With one relaxation time, the current's spin polarisation is 55%, in favour of the majority spin."]}, "run_times": {"this_property": ["r²SCAN single point with band energies, 12 runs (13 atoms, 540 k-points, spin-polarised): from 41 s (bands at 206 k-points) to 1.9 min (bands at 320 k-points) on 16 vCPUs, summing to 15 min.", "BoltzTraP2, band interpolation and Boltzmann transport, 4 runs (13 atoms, 19 bands): from 6 s (206 irreducible k-points) to 17 s (1,462 irreducible k-points) on 4 vCPUs, summing to 38 s.", "Together these used 4.0 vCPU-hours."]}}